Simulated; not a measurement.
{"formula": "PbMgSn2Br8", "space_group": "P2/m", "property": "effective masses", "method": {"name": "r²SCAN+rVV10 without spin–orbit coupling or phonons, as the bare bands' conductivity masses, averaged over each edge's carriers at 300 K", "program": "The DFT code and BoltzTraP2 26.3.1", "known_error": "Without spin–orbit coupling, masses in compounds of Tl, Pb, Bi, Po or At can be far off, and in our tests on two lead chalcogenides were about four times the measured ones or more."}, "notes": ["A carrier's mass is the harmonic mean over directions.", "The distance to the next band is the least at one k-point, among the states within 0.1 eV of the edge.", "Spin–orbit coupling on its heavy atoms can change the masses markedly.", "Coordinates of k are in the reciprocal axes of the conventional cell.", "The remaining notes are on the crystal's structure and ground state.", "Without spin–orbit coupling, the gap in r²SCAN+rVV10 of a halide of Tl or Pb is typically about 10% too narrow.", "With spin–orbit coupling a gap in r²SCAN+rVV10 is usually too narrow, so it needn't be nearer the real one than the gap without."], "structure": {"cell": {"a": 6.567, "b": 8.587, "c": 6.935, "beta": 90.47}, "sites": [["Pb", "1a", 0, 0, 0], ["Mg", "1b", 0, 0.5, 0], ["Sn", "2l", 0.5, 0.2627, 0.5], ["Br", "2m", 0.2533, 0, 0.6421], ["Br", "2n", 0.2255, 0.5, 0.673], ["Br", "4o", 0.2415, 0.2759, 0.1446]], "relaxed_in": "r²SCAN+rVV10", "starting_structure": "a calculated one from the Alexandria database"}, "values": {"electron_mass_mₑ": 0.6, "electron_masses_by_direction_mₑ": {"at 13° from [101]": 0.34, "along b": 0.81, "at 16° from [10−1]": 1.1}, "electron_density_of_states_mass_mₑ": 1.1, "effective_density_of_conduction_states_at_300_K_per_cm3": 3.1e+19, "conduction_bottom_at": "near k = (0.22, 0.48, 0.23)", "distance_to_the_next_conduction_band_eV": 0.15, "hole_mass_mₑ": 0.86, "hole_masses_by_direction_mₑ": {"at 21° from the normal to the ab plane": 0.41, "at 21° from a": 1.7, "along b": 2.3}, "hole_density_of_states_mass_mₑ": 1.4, "effective_density_of_valence_states_at_300_K_per_cm3": 4e+19, "valence_top_at": "zone-boundary point k = (0.5, 0, 0)", "distance_to_the_next_valence_band_eV": 0.14}, "ground_state": {"method": "r²SCAN+rVV10", "program": "dft", "energy_above_hull_meV_per_atom": 64, "magnetic_order": "none"}, "run_times": {"this_property": ["r²SCAN+rVV10 single point with band energies, 6 runs (12 atoms, 24 k-points): from 4 s (bands at 48 k-points) to 26 s (bands at 256 k-points) on 16 vCPUs, summing to 83 s.", "r²SCAN+rVV10 single point with band energies (12 atoms, 24 k-points, bands at 1 k-point): 4 s on 4 vCPUs (AMD EPYC).", "BoltzTraP2, band interpolation and Boltzmann transport (12 atoms, 5 bands, 666 irreducible k-points): 25 s on 4 vCPUs (AMD EPYC).", "Together these used 24 vCPU-minutes."]}}